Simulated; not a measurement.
{"formula": "NbC", "space_group": "Fm-3m", "property": "the elastic constants, and the bulk, shear and Young's moduli, in a hybrid", "method": {"name": "small strains in a hybrid, starting from the crystal as relaxed in r²SCANh", "program": "dft", "run_in": "r²SCANh", "as_run": ["The DFT code strained the relaxed crystal in r²SCANh. Its stresses are corrected for a coarse k-mesh by runs of r²SCAN. r²SCAN has next to no gap there, so that correction is rough. With unscreened exchange a metal's shear constants may be further off."], "in_general": "The crystal is strained slightly along each independent direction, in the hybrid that relaxed it and its own magnetic order. Each cell's atoms are relaxed on a coarse k-mesh, and r²SCAN's change of stress on a fine one corrects for that, except in a magnetic or correlated insulator, or where a strain nearly closes r²SCAN's gap. The moduli are Hill's means at 0 K. The DFT code relaxes the crystal and each strained cell's atoms, and gives the stresses. Our own scripts combine them and fit the constants."}, "caution": "Some of these results are doubtful; see the notes after them.", "structure": {"cell": {"a": 4.47}, "sites": [["Nb", "4a", 0, 0, 0], ["C", "4b", 0.5, 0.5, 0.5]], "relaxed_in": "r²SCANh", "starting_structure": "a measured one from the Crystallography Open Database"}, "values": {"bulk_modulus_in_GPa": 323, "shear_modulus_in_GPa": 225, "Young's_modulus_in_GPa": 549}, "notes_on_the_results": {"notes": ["The DFT code strained the relaxed crystal in r²SCANh. Its stresses are corrected for a coarse k-mesh by runs of r²SCAN. r²SCAN has next to no gap there, so that correction is rough. With unscreened exchange a metal's shear constants may be further off.", "Elastic constants in GPa (atoms relaxed under strains of about 2%): C₁₁ = 709, C₁₂ = 130, C₄₄ = 191.", "A polycrystal, by Hill's mean: bulk modulus 323 GPa, shear modulus 225 GPa, Young's modulus 549 GPa, Poisson's ratio 0.22.", "With 2,744 k-points on the coarse mesh in place of 2,000, the bulk and shear moduli are 323 and 224 GPa, and single strains' stiffnesses move by up to 2%.", "Held at the hybrid's lattice and not its own, and with its atoms relaxed, r²SCAN gives a bulk modulus of 323 GPa and a shear modulus of 219 GPa."], "on_the_method": {"caveats": ["With 2,744 k-points on the coarse mesh in place of 2,000, the bulk and shear moduli are 323 and 224 GPa, and single strains' stiffnesses move by up to 2%."]}}, "run_times": {"this_calculation": ["r²SCAN relaxation in a fixed cell for the elastic constants (2 atoms, 26×26×26 k-mesh, 1 step): 13 s on 4 vCPUs (Intel Xeon).", "r²SCAN relaxation in a fixed cell for the elastic constants, 2 runs (2 atoms, 26×26×26 k-mesh, 1 step): 5 to 10 s each on 16 vCPUs (AMD EPYC).", "r²SCANh relaxation in a fixed cell for the elastic constants, 2 runs (2 atoms, 2,000 k-points, 1 step): 75 to 86 s each on 16 vCPUs (AMD EPYC).", "r²SCAN single point for the elastic constants, 6 runs (2 atoms): from 2 s (2,000 k-points) to 10 s (26×26×26 k-mesh) on 4 vCPUs (AMD EPYC), summing to 29 s.", "r²SCANh single point for the elastic constants, 2 runs (2 atoms, 14×14×14 k-mesh): 65 to 95 s each on 16 vCPUs (Intel Xeon).", "Together these used 92 vCPU-minutes."]}}